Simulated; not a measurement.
{"fragment": "SiH2I", "formula": "SiH2I", "face": "C49-TiSi₂(021)", "about": "Part of a network of reactions for the thermal atomic layer deposition of TiSi2 on itself. The slab was cut from the crystal at rev-vdW-DF2's lattice (a = 3.537, b = 13.585, c = 3.572 Å), and is 8.6 Å thick, with its lowest 56% of atoms held and Si outermost. In rev-vdW-DF2 it had the lowest surface energy, by only 0.1%, of 34 endings of 9 low-index faces that aren't polar, each in its smallest cell, at chemical potentials midway between those of the film's equilibria with its two neighbouring solids. In rev-vdW-DF2's tests of this slab with Cl, CO and an adatom, a finer k-mesh than the energies' moved an energy of adsorption by up to 0.010 eV (0.7%), a wider cell (where the site was the same) by 0.01 eV (0.8%), and more held layers by 0.04 eV (3.3%), where the percentages are of those energies' mean size. By rev-vdW-DF2's static energies this ending would take up more Si even at the film's Si-poor limit, so a lone fragment here binds to a face that would probably be partly covered. The solid TiSi2 of a cycle's reactions is the usual form, against which this one's static energy is -0.015 eV an atom in rev-vdW-DF2. The film is taken to be this form of the crystal, though it may grow in another, or be amorphous.", "method": "Plane-wave PAW DFT. rev-vdW-DF2 made the structures and vibrations, from starts that learned potentials proposed, and r²SCAN+rVV10, optB88-vdW and RPBE are single points on those structures. optB88-vdW is close kin to rev-vdW-DF2, so their agreement shows little, and RPBE has no dispersion, so it binds large fragments too weakly. A star marks what is adsorbed. Each fragment is alone in its cell on a clean face, where a film that grows is crowded and rough. Energies are electronic, with no zero-point energy unless they say so. The slab is Ti30Si60, with its lowest 50 atoms held, in a cell of 1.36 nm² by 25 Å, with a dipole correction. Its k-mesh is 2×2 shifted for structures and 3×3 for energies, which are extrapolated from a Gaussian smearing of 0.2 eV. Each energy had a search for lower electronic states. rev-vdW-DF2's also tested for a magnet, and the other methods have spin only where it found one. Free molecules and solids were relaxed in rev-vdW-DF2 too, in cells and meshes of their own, and each method has one cutoff for them and the slab. Atoms count as bonded within 1.22 times the sum of their covalent radii plus 0.1 Å, and hollows of different stacking aren't told apart. Wavenumbers are with the slab held still, so by the reduced mass the stretch of a bond to one of its atoms is too low, by up to about half where that atom is much the lighter.", "search": "The learned potential PET-MAD relaxed 40 starts, which were made by docking it at random sites. It then tried 16 changes to the lowest. Another learned potential relaxed 96 more starts. DFT relaxed 5 of the proposed structures.", "known_errors": ["Against 9 binding energies of H, O and small molecules on Ru, Rh and Ir, derived from measurements, the mean absolute error was 0.33 eV (29% of the mean size) in rev-vdW-DF2, 0.49 (43%) in r²SCAN+rVV10, 0.33 (29%) in optB88-vdW and 0.29 (25%) in RPBE. In rev-vdW-DF2, all of them were too strong. RPBE's error is mostly that of NH₃ and two alkanes, which it binds too weakly or not at all. In rev-vdW-DF2, 7 differences between them of over 0.2 eV (0.61 on average) were 25% off, and 100% had the right sign. So rev-vdW-DF2 missed our pass mark (0.2 eV and 25%, with differences under 50% off and 85% right in sign). Trends between faces are barely tested. No measured case had a halogen, a precursor or a large ligand, or was on Mo or a compound.", "A random 75 early fragments were searched again, about three times as hard and from another seed. In rev-vdW-DF2 that found a state over 0.1 eV lower (3% of a mean formation energy) in 6 of them, by at most 0.8 eV. The larger ones among them had had about 50 to 65 starts on PET-MAD, where later ones have 112."], "first_starts_that_became_something_else_on_PET-MAD": {"SiH2* + I*": 12, "SiHI* + H*": 3, "SiH* + H* + I*": 2}, "formation_energy_eV": {"reaction": "SiH4(g) + HI(g) → SiH2I* + 1.5 H2(g)", "rev-vdW-DF2": -1.76, "r²SCAN+rVV10": -1.86, "optB88-vdW": -1.74, "RPBE": -1.01, "range": "0.85 eV, 53% of their mean size (0.12 eV without RPBE)", "signs": "agree"}, "in_rev-vdW-DF2": {"bonded": "Si to 1 Si and 1 Ti; H to 1 Ti", "bonds_to_the_slab_Å": {"Si1–Si(s)": [2.3], "Si1–Ti(s)": [2.88], "H2–Ti(s)": [1.98]}, "own_bonds_Å": {"Si1–H2": 1.56, "Si1–H3": 1.49, "Si1–I4": 2.47}, "bader_charge_e": -0.25, "bader_charges_e": {"Si1": 1.52, "H2": -0.66, "H3": -0.61, "I4": -0.5}, "work_function_eV": {"clean": 4.95, "with_it": 4.86}, "d_band_centre_of_the_bonded_atoms_when_clean_eV": 1.01, "largest_move_of_a_slab_atom_Å": 0.26, "wavenumbers_cm-1": "22 28 68 172 270 373 418 639 705 1105 1715 2158", "poses_and_their_eV_above_it_on_the_structures_mesh": [["Si to 1 Si and 1 Ti; H to 1 Ti", 0.0], ["Si to 1 Si", 0.3], ["Si to 1 Si; I to 2 Ti", 0.31], ["Si to 1 Si and 1 Ti; H to 1 Ti", 0.39]], "structure_Å": "Si1 0.00 0.00 1.48; H2 1.09 1.01 1.00; H3 -0.97 0.83 2.24; I4 1.26 -1.38 3.09; Ti(s) 1.07 1.04 -0.98; Si(s) -0.78 -1.09 -0.39"}, "run_times": ["a search for a fragment's poses with the learned potential PET-MAD (94 atoms): 211 s on 16 vCPUs (AMD EPYC).", "relaxations with a learned potential, and not DFT (94 atoms): 15 s on one shared H100.", "rev-vdW-DF2 relaxation of a slab, 6 runs (90 to 94 atoms): 52 to 194 s each on 16 vCPUs (AMD EPYC, Intel Xeon).", "rev-vdW-DF2 single point on a slab, with a search for lower electronic states, 3 runs (90 to 94 atoms): 31 to 382 s each on 16 vCPUs (AMD EPYC, Intel Xeon).", "r²SCAN+rVV10 single point on a slab, with a search for lower electronic states, 2 runs (90 to 94 atoms): 119 to 145 s each on 16 vCPUs (AMD EPYC).", "optB88-vdW single point on a slab, with a search for lower electronic states, 2 runs (90 to 94 atoms): 33 to 55 s each on 16 vCPUs (AMD EPYC).", "RPBE single point on a slab, with a search for lower electronic states, 2 runs (90 to 94 atoms): 44 to 132 s each on 16 vCPUs (AMD EPYC, Intel Xeon).", "rev-vdW-DF2 force constants of an adsorbate by finite differences in the DFT code (94 atoms): 428 s on 16 vCPUs (AMD EPYC)."]}